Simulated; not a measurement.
{"formula": "RbPbBiO3", "space_group": "P2_1/m", "property": "band gap", "method": {"name": "HSE06, without phonons or spin–orbit coupling, but for the values that name the coupling", "program": "dft", "known_error": "In our tests on 150 semiconductors to which it gave 1 to 4 eV, HSE06 missed the measured gap by 0.3 eV on average, and was up to about 1 eV too narrow in ionic ones."}, "notes": ["HSE06's band edges were sought on its k-mesh, at points where the ground state's bands lie at or near their edges, and where its own levels pointed to a narrower gap. So a place that symmetry doesn't fix is usually taken from those bands, and is only rough.", "The change that spin–orbit coupling makes to the gap is from HSE06 made self-consistent with it.", "In our tests on 16 gaps under 4 eV, HSE06 with the coupling was 0.2 eV narrower than measured on average, and it can be 1 eV narrower in an ionic crystal.", "Coordinates of k are in the reciprocal axes of the conventional cell."], "structure": {"cell": {"a": 6.241, "b": 3.524, "c": 11.265, "beta": 94.15}, "sites": [["Rb", "2e", 0.227, 0.25, 0.2441], ["Pb", "2e", 0.7723, 0.25, 0.4235], ["Bi", "2e", 0.2966, 0.25, 0.911], ["O", "2e", 0.0155, 0.25, 0.6087], ["O", "2e", 0.6849, 0.25, 0.2117], ["O", "2e", 0.6303, 0.25, 0.9354]], "relaxed_in": "r²SCAN", "starting_structure": "a calculated one from the Alexandria database"}, "values": {"band_gap_eV": 2.43, "gap_type": "indirect", "valence_top_at": "near k = (0, 0.12, 0)", "conduction_bottom_at": "zone-boundary point k = (0.5, 0, −0.5)", "least_direct_gap_eV": 3.06, "least_direct_gap_at": "near k = (0.39, 0, −0.36)", "band_gap_with_spin_orbit_eV": 2.32, "least_direct_gap_with_spin_orbit_eV": 2.92}, "ground_state": {"method": "r²SCAN", "program": "dft", "energy_above_hull_meV_per_atom": 34, "band_gap_eV": 1.88, "band_gap_with_spin_orbit_eV": 1.77, "magnetic_order": "none"}, "run_times": {"this_property": ["HSE06 single point with band energies, 2 runs (12 atoms): 11 s (18 k-points, bands at 3 k-points) and 16 s (40 k-points, bands at 4 k-points) on 16 vCPUs (Intel Xeon).", "HSE06+SOC single point with band energies (12 atoms, 18 k-points, bands at 3 k-points): 70 s on 16 vCPUs (Intel Xeon).", "Together these used 26 vCPU-minutes."]}}